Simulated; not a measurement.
{"material": "amorphous Ga₀.₉Si₀.₁O₁.₅₅ on SiGe", "family": "amorphous insulators on silicon, germanium and other cubic channels", "design": {"channel": "SiGe", "host": "Ga", "guest": "Si", "share": 0.1, "nitrogen": 0}, "what": "one periodic stack of amorphous Ga₀.₉Si₀.₁O₁.₅₅ and SiGe(001), with two interfaces", "formula": "Ga50Ge44O103Si50", "method": "A stack is periodic, with two abrupt interfaces on SiGe(001), and has no native oxide, interlayer, hydrogen or fixed charge. The insulator has just enough extra anions to take the electrons of the faces' cut bonds. The channel is an unstrained, ordered cell of eight atoms, and not a random alloy. The insulator was melted and quenched between the faces by the learned potential PET-MAD, with every mass set to 25 u, under restraints that keep the channel whole, its back bonds free of anions, the anions apart and the film unpolarised. Then r²SCAN relaxed it for up to about eight steps at one k-point, with the channel's inner planes held, and lined up the two sides by the potentials at their atoms. The insulator's edges are medians over 6 cells of the glass alone, which PET-MAD quenched and r²SCAN relaxed. They are from PBE0 with 1/ε∞ of exact exchange, in one snapshot of PET-MAD's zero-point and 300 K vibrations. The channel's edges are HSE06's at r²SCAN's lattice, with the valence edge raised as spin–orbit coupling raises r²SCAN's. The code is our DFT code, but for the channel's lattice and spin–orbit shift and the glass's ε∞, which are VASP's.", "check_against_measurements": {"summary": "This method failed its check, against internal photoemission from one group on 12 channels and photoemission from seven groups on silicon. Between channels, a change in the insulator's conduction edge over the channel's valence edge was 0.68 eV off (root mean square), where 0.5 was allowed and predicting no change gives 0.70. A change of insulator was 0.69 eV off for electrons, against 0.64, and 0.87 for holes, against 0.92. Without silica, both were about twice as far off as predicting no change. Against internal photoemission, the conduction edges of insulators other than silica lay 0.5 eV too low on silicon, on average, and 0.5 eV too high on germanium. Barriers for holes were 0.7 eV too high on average, and Al₂O₃'s and HfO₂'s on silicon 0.9 to 2.3 eV too high. Nine of the alloy channels weren't compared, SiGe among them. The channel's gap, which the barrier for electrons subtracts, is unchecked, as are the density, the permittivity and the bonds.", "properties": {}}, "caveats": ["The potential feels no long-range field, and it sets where the ions near the interface end up, and so the interface's dipole. Melting eight pairs again in r²SCAN moved their mean barriers by up to 0.7 eV, and the standard errors leave that out.", "A stack has a gap if r²SCAN gives it over 0.3 eV at its one k-point. The others are averaged in, and the mean is unsound if they are the majority.", "By our own rule, a cell is partly crystallised if its cations' strongest Bragg peak is over half a perfect crystal's. Glassy ones have 0.15 to 0.4 of it, and some lie between.", "The hybrid's gaps of these glasses can miss those of real films by about 2 eV either way. Silica's is 9.9 eV against a measured 8.9 (Afanas'ev and Stesmans, 2000)."], "this_stack": {"electron_barrier_ev": 0.178, "hole_barrier_ev": 4.106, "r2scan_gap_at_one_k_point_ev": 0.571}, "mean_of_all_stacks": {"electron_barrier_ev": null, "hole_barrier_ev": null, "percent_with_a_gap": 30.0}, "partly_crystallised": false, "strongest_bragg_peak_of_the_cations": 0.224, "mean_atom_of_the_channel_faces": {"bonds_to_insulator_anions": 2.0, "bonds_to_insulator_cations": 0.0, "bonds_along_the_face": 0.0, "share_with_under_four_bonds": 0.0}, "largest_force_left_ev_angstrom": 0.078, "quench_ps": 15.0, "structure_from_learned_potential": {"lattice_angstrom": [[11.106, 0.0, 0.0], [0.0, 11.106, 0.0], [0.0, 0.0, 33.068]], "sites_fractional": [["Si", 0.0156, 0.0105, 0.4132], ["Ge", 0.2272, 0.2159, 0.4293], ["Si", 0.9937, 0.4827, 0.425], ["Ge", 0.2672, 0.7696, 0.4168], ["Si", 0.481, 0.9668, 0.4177], ["Ge", 0.7885, 0.2728, 0.4208], ["Si", 0.534, 0.5122, 0.4259], ["Ge", 0.737, 0.7314, 0.4207], ["Si", 0.126, 0.3696, 0.3831], ["Ge", 0.38, 0.1236, 0.3816], ["Si", 0.124, 0.8732, 0.3743], ["Ge", 0.3869, 0.6145, 0.382], ["Si", 0.6278, 0.375, 0.3811], ["Ge", 0.8863, 0.1294, 0.3739], ["Si", 0.6207, 0.8673, 0.3765], ["Ge", 0.888, 0.6209, 0.3807], ["Si", 0.0099, 0.2569, 0.3352], ["Ge", 0.25, 0.0052, 0.336], ["Si", 0.0014, 0.7467, 0.3358], ["Ge", 0.2482, 0.4981, 0.3395], ["Si", 0.5044, 0.2496, 0.3387], ["Ge", 0.7455, 0.0009, 0.3368], ["Si", 0.5004, 0.7429, 0.3359], ["Ge", 0.7506, 0.5015, 0.3376], ["Si", 0.1223, 0.125, 0.2939], ["Ge", 0.3778, 0.375, 0.2939], ["Si", 0.1223, 0.625, 0.2939], ["Ge", 0.3778, 0.875, 0.2939], ["Si", 0.6223, 0.125, 0.2939], ["Ge", 0.8778, 0.375, 0.2939], ["Si", 0.6223, 0.625, 0.2939], ["Ge", 0.8778, 0.875, 0.2939], ["Si", 0.0027, 0.0, 0.2519], ["Ge", 0.2472, 0.25, 0.2519], ["Si", 0.0027, 0.5, 0.2519], ["Ge", 0.2472, 0.75, 0.2519], ["Si", 0.5027, 0.0, 0.2519], ["Ge", 0.7472, 0.25, 0.2519], ["Si", 0.5027, 0.5, 0.2519], ["Ge", 0.7472, 0.75, 0.2519], ["Si", 0.1223, 0.375, 0.2099], ["Ge", 0.3778, 0.125, 0.2099], ["Si", 0.1223, 0.875, 0.2099], ["Ge", 0.3778, 0.625, 0.2099], ["Si", 0.6223, 0.375, 0.2099], ["Ge", 0.8778, 0.125, 0.2099], ["Si", 0.6223, 0.875, 0.2099], ["Ge", 0.8778, 0.625, 0.2099], ["Si", 0.0027, 0.25, 0.1679], ["Ge", 0.2472, 0.0, 0.1679], ["Si", 0.0027, 0.75, 0.1679], ["Ge", 0.2472, 0.5, 0.1679], ["Si", 0.5027, 0.25, 0.1679], ["Ge", 0.7472, 0.0, 0.1679], ["Si", 0.5027, 0.75, 0.1679], ["Ge", 0.7472, 0.5, 0.1679], ["Si", 0.1223, 0.125, 0.1259], ["Ge", 0.3778, 0.375, 0.1259], ["Si", 0.1223, 0.625, 0.1259], ["Ge", 0.3778, 0.875, 0.1259], ["Si", 0.6223, 0.125, 0.1259], ["Ge", 0.8778, 0.375, 0.1259], ["Si", 0.6223, 0.625, 0.1259], ["Ge", 0.8778, 0.875, 0.1259], ["Si", 0.9963, 0.0052, 0.0845], ["Ge", 0.2542, 0.2457, 0.0838], ["Si", 0.0032, 0.5012, 0.0833], ["Ge", 0.2455, 0.751, 0.082], ["Si", 0.504, 0.002, 0.0826], ["Ge", 0.745, 0.2505, 0.0819], ["Si", 0.4963, 0.5089, 0.0835], ["Ge", 0.7527, 0.745, 0.0861], ["Si", 0.1299, 0.3767, 0.0441], ["Ge", 0.3847, 0.1278, 0.0382], ["Si", 0.1088, 0.8753, 0.0438], ["Ge", 0.3847, 0.6409, 0.0369], ["Si", 0.615, 0.3824, 0.0433], ["Ge", 0.8834, 0.1329, 0.0388], ["Si", 0.6368, 0.8761, 0.0456], ["Ge", 0.8767, 0.624, 0.0417], ["Si", 0.0362, 0.2381, 0.0015], ["Ge", 0.2243, 0.0119, 0.0034], ["Si", 0.9737, 0.7684, 0.0], ["Ge", 0.2628, 0.4904, 0.9983], ["Si", 0.4795, 0.2894, 0.999], ["Ge", 0.7724, 0.9829, 0.9976], ["Si", 0.5503, 0.742, 0.0003], ["Ge", 0.7331, 0.51, 0.9988], ["Ga", 0.5676, 0.4872, 0.5856], ["O", 0.8905, 0.9519, 0.7663], ["O", 0.2824, 0.7144, 0.8373], ["O", 0.5085, 0.3666, 0.7251], ["Ga", 0.8504, 0.013, 0.6319], ["O", 0.946, 0.604, 0.6461], ["O", 0.5774, 0.159, 0.5222], ["O", 0.3394, 0.7837, 0.5829], ["Ga", 0.2276, 0.3655, 0.5869], ["Si", 0.1682, 0.6138, 0.4882], ["O", 0.0771, 0.8396, 0.8157], ["O", 0.9647, 0.3472, 0.831], ["O", 0.9214, 0.9689, 0.4473], ["O", 0.1896, 0.0743, 0.6657], ["O", 0.7635, 0.4459, 0.9508], ["Ga", 0.326, 0.5135, 0.6487], ["Ga", 0.0117, 0.5869, 0.7604], ["Ga", 0.22, 0.5699, 0.8125], ["Ga", 0.5252, 0.0789, 0.6374], ["Ga", 0.4689, 0.2347, 0.5569], ["O", 0.5638, 0.0177, 0.4531], ["Ga", 0.7255, 0.278, 0.612], ["Ga", 0.6372, 0.2295, 0.8215], ["O", 0.8863, 0.3913, 0.4389], ["O", 0.9887, 0.4847, 0.8977], ["O", 0.5602, 0.7606, 0.8381], ["Ga", 0.8001, 0.5491, 0.6421], ["O", 0.2192, 0.5167, 0.9438], ["Ga", 0.6677, 0.8475, 0.655], ["O", 0.0385, 0.8545, 0.6851], ["O", 0.3642, 0.3073, 0.8899], ["Ga", 0.3432, 0.9557, 0.5653], ["O", 0.2483, 0.2276, 0.4816], ["O", 0.146, 0.0388, 0.756], ["O", 0.2282, 0.5308, 0.6024], ["Ga", 0.0318, 0.9833, 0.7956], ["Ga", 0.5883, 0.4273, 0.6813], ["O", 0.7868, 0.7694, 0.4689], ["Si", 0.1661, 0.8079, 0.8527], ["Ga", 0.7741, 0.6523, 0.7277], ["O", 0.7001, 0.5582, 0.6866], ["O", 0.6634, 0.9602, 0.8788], ["O", 0.2234, 0.4605, 0.8577], ["Ga", 0.2117, 0.4051, 0.7389], ["O", 0.9998, 0.1283, 0.5164], ["Ga", 0.4685, 0.4111, 0.7779], ["O", 0.9916, 0.3197, 0.965], ["O", 0.3677, 0.3724, 0.5552], ["O", 0.2135, 0.9376, 0.868], ["O", 0.8672, 0.0266, 0.6886], ["O", 0.1838, 0.9742, 0.5427], ["O", 0.7064, 0.0329, 0.9492], ["O", 0.725, 0.4583, 0.6046], ["O", 0.5656, 0.215, 0.6042], ["O", 0.9305, 0.7064, 0.7345], ["Ga", 0.7847, 0.08, 0.7641], ["Ga", 0.4858, 0.2174, 0.9112], ["Ga", 0.512, 0.186, 0.7334], ["O", 0.7518, 0.9717, 0.5114], ["O", 0.7064, 0.67, 0.7773], ["O", 0.7445, 0.8031, 0.7029], ["Si", 0.9523, 0.4918, 0.8487], ["O", 0.8547, 0.1911, 0.6342], ["Ga", 0.7222, 0.5147, 0.8032], ["O", 0.5888, 0.3777, 0.542], ["Ga", 0.0413, 0.906, 0.5612], ["O", 0.2427, 0.927, 0.9598], ["O", 0.3881, 0.0668, 0.7511], ["O", 0.1762, 0.6342, 0.7607], ["Ga", 0.9623, 0.184, 0.5688], ["O", 0.2477, 0.1915, 0.8075], ["O", 0.2747, 0.3333, 0.64], ["O", 0.4072, 0.9761, 0.6179], ["O", 0.9656, 0.1066, 0.8265], ["O", 0.8797, 0.8678, 0.9815], ["Ga", 0.6126, 0.9232, 0.8258], ["O", 0.0405, 0.5697, 0.8195], ["Si", 0.797, 0.8245, 0.514], ["Ga", 0.4424, 0.8879, 0.7334], ["O", 0.2539, 0.2438, 0.7286], ["Ga", 0.8945, 0.8745, 0.7153], ["O", 0.8155, 0.5325, 0.8486], ["O", 0.033, 0.6752, 0.969], ["O", 0.6228, 0.2157, 0.878], ["O", 0.3064, 0.4418, 0.7846], ["O", 0.1101, 0.229, 0.8792], ["O", 0.0911, 0.7925, 0.6004], ["O", 0.5541, 0.2536, 0.9593], ["Ga", 0.5567, 0.9336, 0.9227], ["O", 0.8721, 0.2194, 0.8928], ["O", 0.1922, 0.7362, 0.4621], ["O", 0.5095, 0.8833, 0.6822], ["O", 0.453, 0.1655, 0.6792], ["O", 0.5002, 0.25, 0.7913], ["O", 0.3758, 0.8783, 0.4345], ["O", 0.8798, 0.2088, 0.7419], ["Ga", 0.8744, 0.0687, 0.4874], ["Ga", 0.5844, 0.0029, 0.5066], ["Ga", 0.2899, 0.6775, 0.7191], ["O", 0.7751, 0.2077, 0.4727], ["Ga", 0.9792, 0.7644, 0.6401], ["O", 0.3294, 0.6856, 0.6618], ["O", 0.3434, 0.1255, 0.5538], ["O", 0.1278, 0.134, 0.9867], ["Ga", 0.4327, 0.71, 0.8694], ["O", 0.5696, 0.7575, 0.6178], ["O", 0.496, 0.5973, 0.5513], ["Ga", 0.5484, 0.7038, 0.7852], ["O", 0.6654, 0.1225, 0.7267], ["O", 0.4924, 0.4761, 0.6373], ["Ga", 0.1643, 0.9542, 0.7], ["O", 0.6274, 0.6201, 0.4354], ["O", 0.1179, 0.097, 0.432], ["O", 0.965, 0.0294, 0.5909], ["O", 0.2794, 0.8531, 0.7199], ["O", 0.2791, 0.5063, 0.7023], ["Ga", 0.0887, 0.6082, 0.9234], ["O", 0.6982, 0.0744, 0.812], ["O", 0.5314, 0.8433, 0.9672], ["O", 0.5506, 0.526, 0.8045], ["O", 0.6741, 0.0073, 0.6353], ["O", 0.3715, 0.3784, 0.983], ["O", 0.4393, 0.0617, 0.9189], ["Ga", 0.8885, 0.3721, 0.9282], ["O", 0.4999, 0.4405, 0.4663], ["Ga", 0.797, 0.1836, 0.6907], ["O", 0.8359, 0.842, 0.629], ["O", 0.7014, 0.312, 0.6697], ["O", 0.8478, 0.5023, 0.761], ["O", 0.107, 0.7266, 0.8878], ["O", 0.6311, 0.6298, 0.985], ["Ga", 0.3295, 0.4706, 0.9021], ["O", 0.74, 0.3392, 0.8003], ["Ga", 0.5487, 0.7588, 0.561], ["O", 0.8106, 0.2558, 0.5608], ["Ga", 0.8997, 0.3469, 0.7704], ["Ga", 0.4223, 0.4818, 0.5137], ["O", 0.1173, 0.2575, 0.5666], ["O", 0.4894, 0.9021, 0.5368], ["O", 0.4361, 0.7064, 0.7458], ["Ga", 0.737, 0.1061, 0.8987], ["O", 0.127, 0.6504, 0.5328], ["O", 0.4289, 0.848, 0.8977], ["Ga", 0.2382, 0.2904, 0.8509], ["Ga", 0.2893, 0.1983, 0.6714], ["Ga", 0.1875, 0.1422, 0.5254], ["O", 0.0591, 0.5406, 0.464], ["O", 0.4487, 0.5737, 0.8972], ["Si", 0.2604, 0.1332, 0.7636], ["Ga", 0.4156, 0.8117, 0.6381], ["O", 0.5585, 0.8898, 0.7749], ["O", 0.7046, 0.7573, 0.5432], ["Si", 0.9835, 0.2159, 0.8571], ["O", 0.9339, 0.837, 0.5278], ["Ga", 0.2059, 0.6834, 0.5792], ["Ga", 0.3081, 0.955, 0.9115], ["O", 0.0524, 0.4174, 0.7509], ["O", 0.2863, 0.5319, 0.4893], ["Ga", 0.6994, 0.2713, 0.5193]]}, "structure_after_r2scan": {"lattice_angstrom": [[11.106, 0.0, 0.0], [0.0, 11.106, 0.0], [0.0, 0.0, 33.068]], "sites_fractional": [["Si", 0.0141, 0.0089, 0.4117], ["Ge", 0.2227, 0.2143, 0.4269], ["Si", 0.9906, 0.4803, 0.4224], ["Ge", 0.2643, 0.7696, 0.4154], ["Si", 0.478, 0.9647, 0.4162], ["Ge", 0.7858, 0.273, 0.4188], ["Si", 0.5313, 0.5097, 0.4236], ["Ge", 0.733, 0.7289, 0.4193], ["Si", 0.1239, 0.3671, 0.3821], ["Ge", 0.3784, 0.1234, 0.3814], ["Si", 0.1227, 0.8714, 0.3736], ["Ge", 0.3832, 0.6143, 0.3818], ["Si", 0.6262, 0.3726, 0.38], ["Ge", 0.8836, 0.1281, 0.3733], ["Si", 0.6195, 0.8654, 0.3763], ["Ge", 0.8861, 0.6227, 0.3804], ["Si", 0.0075, 0.2553, 0.3345], ["Ge", 0.2489, 0.0043, 0.3355], ["Si", 0.0004, 0.7461, 0.335], ["Ge", 0.2468, 0.4967, 0.3386], ["Si", 0.5023, 0.2482, 0.3378], ["Ge", 0.7437, 0.9987, 0.3362], ["Si", 0.4989, 0.7417, 0.3355], ["Ge", 0.7505, 0.5007, 0.3371], ["Si", 0.1223, 0.125, 0.2939], ["Ge", 0.3778, 0.375, 0.2939], ["Si", 0.1223, 0.625, 0.2939], ["Ge", 0.3778, 0.875, 0.2939], ["Si", 0.6223, 0.125, 0.2939], ["Ge", 0.8778, 0.375, 0.2939], ["Si", 0.6223, 0.625, 0.2939], ["Ge", 0.8778, 0.875, 0.2939], ["Si", 0.0027, 0.0, 0.2519], ["Ge", 0.2472, 0.25, 0.2519], ["Si", 0.0027, 0.5, 0.2519], ["Ge", 0.2472, 0.75, 0.2519], ["Si", 0.5027, 0.0, 0.2519], ["Ge", 0.7472, 0.25, 0.2519], ["Si", 0.5027, 0.5, 0.2519], ["Ge", 0.7472, 0.75, 0.2519], ["Si", 0.1223, 0.375, 0.2099], ["Ge", 0.3778, 0.125, 0.2099], ["Si", 0.1223, 0.875, 0.2099], ["Ge", 0.3778, 0.625, 0.2099], ["Si", 0.6223, 0.375, 0.2099], ["Ge", 0.8778, 0.125, 0.2099], ["Si", 0.6223, 0.875, 0.2099], ["Ge", 0.8778, 0.625, 0.2099], ["Si", 0.0027, 0.25, 0.1679], ["Ge", 0.2472, 0.0, 0.1679], ["Si", 0.0027, 0.75, 0.1679], ["Ge", 0.2472, 0.5, 0.1679], ["Si", 0.5027, 0.25, 0.1679], ["Ge", 0.7472, 0.0, 0.1679], ["Si", 0.5027, 0.75, 0.1679], ["Ge", 0.7472, 0.5, 0.1679], ["Si", 0.1223, 0.125, 0.1259], ["Ge", 0.3778, 0.375, 0.1259], ["Si", 0.1223, 0.625, 0.1259], ["Ge", 0.3778, 0.875, 0.1259], ["Si", 0.6223, 0.125, 0.1259], ["Ge", 0.8778, 0.375, 0.1259], ["Si", 0.6223, 0.625, 0.1259], ["Ge", 0.8778, 0.875, 0.1259], ["Si", 0.995, 0.0044, 0.0844], ["Ge", 0.2524, 0.2468, 0.0835], ["Si", 0.0013, 0.5017, 0.0835], ["Ge", 0.2445, 0.751, 0.0823], ["Si", 0.5029, 0.0029, 0.0828], ["Ge", 0.7438, 0.2507, 0.082], ["Si", 0.4951, 0.508, 0.0831], ["Ge", 0.7517, 0.7459, 0.0863], ["Si", 0.1239, 0.3751, 0.0434], ["Ge", 0.3806, 0.1248, 0.0374], ["Si", 0.1065, 0.8729, 0.0438], ["Ge", 0.3797, 0.6387, 0.0362], ["Si", 0.6114, 0.3794, 0.0425], ["Ge", 0.8785, 0.1303, 0.0383], ["Si", 0.6332, 0.875, 0.0459], ["Ge", 0.8732, 0.6223, 0.0414], ["Si", 0.0315, 0.2348, 0.0012], ["Ge", 0.2186, 0.0098, 0.0037], ["Si", 0.9705, 0.7674, 0.0006], ["Ge", 0.2592, 0.4856, 0.9985], ["Si", 0.4741, 0.2854, 0.9986], ["Ge", 0.7684, 0.9773, 0.9978], ["Si", 0.5445, 0.7413, 0.0016], ["Ge", 0.7252, 0.5111, 0.9993], ["Ga", 0.5527, 0.4795, 0.584], ["O", 0.8764, 0.946, 0.7651], ["O", 0.2685, 0.7054, 0.8358], ["O", 0.4909, 0.361, 0.7236], ["Ga", 0.8381, 0.0122, 0.6308], ["O", 0.9283, 0.6037, 0.6444], ["O", 0.5756, 0.1523, 0.5225], ["O", 0.3262, 0.7814, 0.5819], ["Ga", 0.2202, 0.3631, 0.5843], ["Si", 0.1626, 0.613, 0.4857], ["O", 0.0653, 0.8358, 0.8145], ["O", 0.9486, 0.3422, 0.8306], ["O", 0.9193, 0.9649, 0.4457], ["O", 0.1758, 0.0687, 0.6646], ["O", 0.7571, 0.447, 0.9509], ["Ga", 0.3116, 0.5099, 0.6473], ["Ga", 0.9962, 0.5815, 0.76], ["Ga", 0.2048, 0.5612, 0.812], ["Ga", 0.5121, 0.0786, 0.6353], ["Ga", 0.4624, 0.232, 0.5541], ["O", 0.5574, 0.017, 0.4524], ["Ga", 0.7147, 0.2752, 0.6112], ["Ga", 0.6219, 0.2225, 0.821], ["O", 0.8825, 0.3906, 0.4371], ["O", 0.9755, 0.4806, 0.8973], ["O", 0.5413, 0.7564, 0.8365], ["Ga", 0.783, 0.5473, 0.6413], ["O", 0.2099, 0.5123, 0.9435], ["Ga", 0.6534, 0.8462, 0.654], ["O", 0.0235, 0.8498, 0.6836], ["O", 0.3478, 0.2954, 0.8896], ["Ga", 0.335, 0.9527, 0.5632], ["O", 0.2428, 0.2287, 0.4799], ["O", 0.1291, 0.0343, 0.7545], ["O", 0.2162, 0.5274, 0.6006], ["Ga", 0.0163, 0.9787, 0.7949], ["Ga", 0.5724, 0.4224, 0.6803], ["O", 0.7816, 0.7643, 0.4684], ["Si", 0.1541, 0.8005, 0.8514], ["Ga", 0.7584, 0.6478, 0.7271], ["O", 0.6849, 0.5526, 0.6862], ["O", 0.6469, 0.9547, 0.8775], ["O", 0.2095, 0.4498, 0.8565], ["Ga", 0.1946, 0.4006, 0.7375], ["O", 0.9925, 0.1226, 0.5143], ["Ga", 0.4524, 0.4039, 0.7766], ["O", 0.9866, 0.3091, 0.9626], ["O", 0.3625, 0.3723, 0.5536], ["O", 0.2069, 0.9274, 0.8669], ["O", 0.8521, 0.0215, 0.688], ["O", 0.1757, 0.9732, 0.5414], ["O", 0.7005, 0.024, 0.9485], ["O", 0.7099, 0.4546, 0.6041], ["O", 0.5543, 0.2147, 0.6029], ["O", 0.9156, 0.7002, 0.7334], ["Ga", 0.7686, 0.0729, 0.7628], ["Ga", 0.471, 0.208, 0.9111], ["Ga", 0.4961, 0.1803, 0.732], ["O", 0.7465, 0.9685, 0.5097], ["O", 0.6908, 0.6676, 0.7765], ["O", 0.7307, 0.7976, 0.7013], ["Si", 0.9377, 0.4871, 0.8487], ["O", 0.8397, 0.1876, 0.6351], ["Ga", 0.7067, 0.5107, 0.8025], ["O", 0.5826, 0.3735, 0.5399], ["Ga", 0.033, 0.9073, 0.5601], ["O", 0.2298, 0.9241, 0.9596], ["O", 0.3707, 0.0622, 0.7491], ["O", 0.1609, 0.6276, 0.7597], ["Ga", 0.9559, 0.1821, 0.5655], ["O", 0.231, 0.1874, 0.8056], ["O", 0.2627, 0.328, 0.6377], ["O", 0.3962, 0.974, 0.6159], ["O", 0.9477, 0.1023, 0.8249], ["O", 0.8759, 0.8646, 0.9809], ["Ga", 0.5955, 0.918, 0.8249], ["O", 0.0261, 0.5621, 0.8185], ["Si", 0.7918, 0.8218, 0.5129], ["Ga", 0.4261, 0.8819, 0.7318], ["O", 0.2369, 0.2395, 0.7267], ["Ga", 0.8803, 0.869, 0.7142], ["O", 0.8017, 0.5299, 0.8472], ["O", 0.0301, 0.6759, 0.9687], ["O", 0.6073, 0.207, 0.877], ["O", 0.2913, 0.4375, 0.7825], ["O", 0.0936, 0.2193, 0.8778], ["O", 0.0787, 0.7894, 0.5989], ["O", 0.5442, 0.2435, 0.9583], ["Ga", 0.5452, 0.9224, 0.9224], ["O", 0.8554, 0.2142, 0.8919], ["O", 0.1858, 0.7365, 0.4604], ["O", 0.4945, 0.8783, 0.6809], ["O", 0.438, 0.1609, 0.6777], ["O", 0.486, 0.2435, 0.7899], ["O", 0.3726, 0.8772, 0.4336], ["O", 0.8612, 0.2046, 0.7416], ["Ga", 0.8671, 0.0653, 0.4843], ["Ga", 0.5787, 0.9974, 0.5054], ["Ga", 0.2736, 0.6718, 0.7178], ["O", 0.771, 0.2068, 0.4714], ["Ga", 0.9648, 0.7627, 0.6378], ["O", 0.3171, 0.6814, 0.6605], ["O", 0.3377, 0.1227, 0.5506], ["O", 0.1271, 0.1344, 0.9865], ["Ga", 0.4188, 0.6991, 0.8688], ["O", 0.5582, 0.7554, 0.6164], ["O", 0.4891, 0.5945, 0.5499], ["Ga", 0.5316, 0.6987, 0.7837], ["O", 0.6488, 0.1157, 0.7253], ["O", 0.4781, 0.473, 0.6361], ["Ga", 0.1486, 0.9494, 0.699], ["O", 0.6243, 0.6174, 0.434], ["O", 0.1166, 0.0932, 0.4316], ["O", 0.9542, 0.0299, 0.5898], ["O", 0.263, 0.8472, 0.7186], ["O", 0.2584, 0.502, 0.7001], ["Ga", 0.0785, 0.604, 0.9235], ["O", 0.6805, 0.0672, 0.8099], ["O", 0.5198, 0.8433, 0.9687], ["O", 0.5355, 0.521, 0.8017], ["O", 0.6605, 0.0058, 0.6347], ["O", 0.368, 0.376, 0.9811], ["O", 0.4293, 0.0504, 0.9158], ["Ga", 0.8783, 0.3668, 0.9291], ["O", 0.4973, 0.4383, 0.4645], ["Ga", 0.7801, 0.179, 0.6902], ["O", 0.8226, 0.842, 0.6275], ["O", 0.6852, 0.3079, 0.669], ["O", 0.8308, 0.4972, 0.7601], ["O", 0.0918, 0.7175, 0.8855], ["O", 0.6271, 0.6326, 0.9842], ["Ga", 0.3145, 0.4589, 0.902], ["O", 0.7235, 0.3341, 0.8], ["Ga", 0.5438, 0.7546, 0.5594], ["O", 0.8041, 0.2546, 0.5605], ["Ga", 0.8829, 0.342, 0.7703], ["Ga", 0.4173, 0.481, 0.5108], ["O", 0.111, 0.2545, 0.5639], ["O", 0.4821, 0.8971, 0.5356], ["O", 0.4211, 0.7004, 0.7437], ["Ga", 0.7217, 0.0999, 0.8992], ["O", 0.1196, 0.6459, 0.5306], ["O", 0.4154, 0.8309, 0.8999], ["Ga", 0.2226, 0.2803, 0.8507], ["Ga", 0.2744, 0.194, 0.6696], ["Ga", 0.1815, 0.1404, 0.5223], ["O", 0.0565, 0.5371, 0.4617], ["O", 0.4358, 0.5571, 0.8924], ["Si", 0.2435, 0.129, 0.7617], ["Ga", 0.4027, 0.8078, 0.6362], ["O", 0.5399, 0.8851, 0.7737], ["O", 0.6997, 0.7565, 0.543], ["Si", 0.9659, 0.2103, 0.8565], ["O", 0.9281, 0.8344, 0.5272], ["Ga", 0.1937, 0.6804, 0.5773], ["Ga", 0.2975, 0.9438, 0.9117], ["O", 0.0351, 0.4116, 0.7496], ["O", 0.2832, 0.5343, 0.4868], ["Ga", 0.6948, 0.267, 0.5179]]}, "definitions": "The barrier for holes is the channel's valence edge less the insulator's, and that for electrons is the insulator's conduction edge less the channel's. By our own rule, the glass's valence edge passes over one filled level for every 20 anions, which in oxides usually puts it 0.2 to 0.7 eV under the highest, and with nitrogen can put it further. Its conduction edge passes over up to as many empty levels that are spread over fewer than ten atoms.", "notes_on_the_results": {"why_null": "Most of this design's stacks have no gap, so charge can cross their interfaces and pin the line-up. The mean barriers are left null, as are those of each stack with no gap."}, "run_times": ["r²SCAN and HSE06 on the channel's crystal in our DFT code (8 atoms): 40 s on 16 vCPUs (AMD EPYC).", "melt, quench and vibrations of the glass with PET-MAD, 6 runs (125 atoms): 2,671 to 3,158 s each on 4 vCPUs (AMD EPYC).", "r²SCAN relaxation of the glass in our DFT code, 6 runs (125 atoms): 157 to 601 s each on 16 vCPUs (AMD EPYC, Intel Xeon).", "levels of the glass in our DFT code, once with HSE06 and twice with dielectric-dependent PBE0, 6 runs (125 atoms): 372 to 672 s each on 16 vCPUs (AMD EPYC).", "melt and quench of the insulator on the channel with PET-MAD, 10 runs (247 atoms): 687 to 1,580 s each on 16 vCPUs (AMD EPYC, Intel Xeon).", "r²SCAN relaxation of the stack in our DFT code, 10 runs (247 atoms): 205 to 634 s each on 16 vCPUs (AMD EPYC, Intel Xeon)."]}